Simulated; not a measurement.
{"formula": "Y3Mg2Cu7", "space_group": "R-3m", "property": "relaxed structure and formation energy", "method": {"name": "r²SCAN", "program": "dft", "known_error": "On alloys and other crystals with few anions or none in our tests, it missed measured formation enthalpies by 0.05 eV per atom and volumes by 1.5% on average. Its competing phases and elements may have used any of our builds. Put on one zero, their energies agreed within 0.13 meV per atom in nine of ten, but about one magnetic run in fifty ended in another state."}, "notes": ["A learned potential took the relaxation's first steps, and DFT finished it. No distortion of lower symmetry was looked for, except any that an order of spins or orbitals brings, so the crystal may be unstable against one.", "The hull is built from a list of measured and predicted phases of these elements, in the same method. Most of those were relaxed by a learned potential and then loosely by DFT, which in a few left the potential's cell as it was.", "In our tests the cohesive energies of 22 transition metals missed by 0.4 eV per atom on average, and a compound carries its elements' errors in proportion.", "The states at the Fermi level are averaged over about 0.1 eV.", "A label such as Y1 counts that element's sites, in the structure's order.", "The formation energy is relative to hcp Y (ferromagnetic in r²SCAN, unlike the real metal; the moments lower that metal by about 40 meV per Y atom), hcp Mg and fcc Cu.", "Our list of phases has no other structure of this formula, so none was compared."], "structure": {"cell": {"a": 5.32, "c": 25.065}, "sites": [["Y", "3a", 0, 0, 0], ["Y", "6c", 0, 0, 0.1394], ["Mg", "6c", 0, 0, 0.3331], ["Cu", "3b", 0, 0, 0.5], ["Cu", "18h", 0.1659, 0.8341, 0.2472]], "relaxed_in": "r²SCAN", "before_relaxation": {"source": "a calculated one from the Alexandria database", "space_group": "R-3m", "cell": {"a": 5.394, "c": 25.067}, "sites": [["Y", "3a", 0, 0, 0], ["Y", "6c", 0, 0, 0.1402], ["Mg", "6c", 0, 0, 0.3331], ["Cu", "3b", 0, 0, 0.5], ["Cu", "18h", 0.1655, 0.8345, 0.247]]}}, "values": {"formation_energy_eV_per_atom": -0.133, "energy_above_hull_meV_per_atom": 95, "cohesive_energy_eV_per_atom": 3.72, "band_gap_eV": 0.0, "states_at_fermi_level_per_eV_per_atom": 0.63, "unenhanced_sommerfeld_coefficient_mJ_per_K2_per_mol_of_atoms": 1.48, "density_g_per_cm3": 6.16, "volume_Å3_per_atom": 17.06, "magnetic_order": "none", "dimensions_of_bonding": 3, "is_polar": false, "nearest_neighbours_Å": {"Cu–Cu": 2.54, "Mg–Cu": 2.64, "Y–Cu": 2.98, "Y–Mg": 3.07}, "neighbours": {"Y1": "6 Mg at 3.07 Å, 12 Cu at 3.43 Å and 2 Y at 3.49 Å", "Y2": "12 Cu (6 at 2.98, 3 at 3.10 and 3 at 3.15 Å) and 4 Y (3 at 3.36 and 1 at 3.49 Å)", "Mg": "6 Cu (3 at 2.64 and 3 at 2.66 Å), 3 Y at 3.07 Å and 3 Mg at 3.07 Å", "Cu1": "6 Cu at 2.54 Å and 6 Y at 3.15 Å [icosahedron]", "Cu2": "5 Cu (1 at 2.54, 2 at 2.65 and 2 at 2.67 Å), 2 Mg at 2.64 and 2.66 Å and 5 Y (2 at 2.98, 1 at 3.10 and 2 at 3.43 Å) [icosahedron]"}, "lowest_mixture_of_other_formulas": [{"formula": "YMgCu4", "space_group": "F-43m", "share_of_atoms": 0.625, "formation_energy_eV_per_atom": -0.224, "structure_is_from": "the Materials Project"}, {"formula": "Y2MgCu2", "space_group": "P4/mbm", "share_of_atoms": 0.312, "formation_energy_eV_per_atom": -0.232, "structure_is_from": "the Materials Project"}, {"formula": "YCu2", "space_group": "Imma", "share_of_atoms": 0.062, "formation_energy_eV_per_atom": -0.244, "structure_is_from": "the Materials Project"}], "energy_above_that_mixture_meV_per_atom": 95}, "notes_on_the_results": {"notes": ["No lower state came from starting with parallel or opposed spins."]}, "run_times": {"relaxation_and_ground_state": ["The learned potential PET-MAD, first guess at the structure, which DFT may not use (12 atoms): 15 s on 4 vCPUs (AMD EPYC).", "r²SCAN single point, 9 runs (12 atoms): from 13 s (49 k-points, spin-polarised) to 39 s (196 k-points, spin-polarised, light settings) on 4 vCPUs (Intel Xeon), summing to 3.5 min.", "r²SCAN single point, 3 runs (24 atoms, spin-polarised, light settings): from 9 s (98 k-points) to 16 s (100 k-points) on 16 vCPUs (AMD EPYC), summing to 39 s.", "r²SCAN relaxation, 2 runs (12 atoms): 7 s (500 k-points, 4 steps) and 10 s (196 k-points, 6 steps) on 16 vCPUs.", "r²SCAN single point with band energies (12 atoms, 256 k-points, bands at 150 k-points): 10 s on 16 vCPUs (AMD EPYC).", "Together these used 32 vCPU-minutes."]}}